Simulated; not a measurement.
{"formula": "Zn4P6N12Se", "space_group": "I-43m", "property": "electric field gradients and quadrupole couplings", "method": {"name": "r²SCAN", "program": "dft", "known_error": "In our tests on 74 crystals, 83 quadrupole couplings of various elements lay typically 10% from the measured ones, and within 25% four times in five, though small ones can be far off."}, "notes": ["The gradients are for atoms at rest. Vzz is the tensor's principal value of largest size. A coupling is the size of eQVzz/h, for the isotope's tabulated quadrupole moment Q (Stone, IAEA, INDC(NDS)-0833, 2021).", "The remaining notes are on the crystal's structure and ground state.", "The gap in r²SCAN is typically 20 to 30% too narrow, by our tests."], "caution": "Some of these results are doubtful; see the notes after them.", "structure": {"cell": {"a": 8.225}, "sites": [["Zn", "8c", 0.1716, 0.1716, 0.1716], ["P", "12d", 0.25, 0.5, 0], ["N", "24g", 0.141, 0.141, 0.4128], ["Se", "2a", 0, 0, 0]], "relaxed_in": "r²SCAN", "starting_structure": "a calculated one from the Open Quantum Materials Database"}, "values": {"sites": {"Zn": {"Vzz_1e21_V_per_m2": -1.16, "asymmetry": 0.0, "isotope": "67Zn", "quadrupole_coupling_size_MHz": 3.43, "highest_NQR_line_MHz": 1.03}, "P": {"Vzz_1e21_V_per_m2": -0.77, "asymmetry": 0.0}, "N": {"Vzz_1e21_V_per_m2": -5.8, "asymmetry": 0.82, "Vzz_axis": "at 89° to its shortest bond (to P)", "isotope": "14N", "quadrupole_coupling_size_MHz": 2.87, "highest_NQR_line_MHz": 2.73}, "Se": {"Vzz_1e21_V_per_m2": 0.0}}}, "ground_state": {"method": "r²SCAN", "program": "dft", "energy_above_hull_meV_per_atom": 0, "magnetic_order": "none"}, "notes_on_the_results": {"notes": ["By Löwdin's projections, N's p orbital along the axis of Vzz holds 1.73 electrons, and the two across it 1.45 each on average. These counts move charge from anions to cations, so they compare only between sites with like neighbours, and to about 0.03 electron. They can explain a change of tens of percent in a gradient, but no smaller one.", "Where the asymmetry is near 1, Vzz's sign and axis say little."]}, "run_times": {"this_property": ["r²SCAN single point with electric field gradients (23 atoms, 6×6×6 k-mesh): 9 s on 4 vCPUs (AMD EPYC).", "r²SCAN single point (23 atoms, 6×6×6 k-mesh): 13 s on 4 vCPUs (AMD EPYC).", "Together these used 88 vCPU-seconds."]}}